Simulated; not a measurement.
{"material": "amorphous Zr₅₆Nb₂₆Hf₁₈ oxide", "family": "optical oxide films and glasses", "design": {"base": "Zr", "second": "Hf", "second_percent": 18, "third": "Nb", "third_percent": 26, "fourth": null, "fourth_percent": 0}, "nominal_atomic_percent": {"Hf": 5.75, "Nb": 8.31, "O": 68.05, "Zr": 17.89}, "method": "One cell of this glass, which learned potentials quenched from the melt and DFT then relaxed. One cell's values scatter about the glass's. Springs kept the hot anions from pairing. So fast a quench leaves more disorder than a real glass has, and the composition may really crystallise or unmix. VASP then calculated the cells in r²SCAN+rVV10 at one k-point, without spin. A cell counts as relaxed if no force is over 0.15 eV/Å. A learned potential proposes how the ions follow a strain or a field, and directions in which it slides are pinned. That can leave one cell's modulus a fifth too high. The moduli are Voigt's averages, an upper bound. Neighbours are counted within 1.32 times the cation's usual distance to its three nearest anions, and their means are over the cations. The mean bond length averages each kind of bond's median. The formation energy is from the elements' crystals and molecules, whose runs had their own cutoff and k-meshes, with no correction. The electrons' responses are plain r²SCAN's. The spectrum is of independent electrons on a finer mesh, with the empty bands raised by HSE06's shift. Tauc's line is fitted where α is 30,000 to 200,000 per cm, and no gap is given where it ends well below the cells' lowest transitions. The index is at 633 nm, from ε∞ in a finite field, with that spectrum's dispersion.", "check_against_measurements": {"summary": "Against measurements on dense films and bulk glasses of oxides and oxynitrides, this method's mean error, and its root-mean-square error in a change, were: density 1% low and 5% (45 cases); Young's modulus 18% low and 21% (29 cases); index 1% high and 3% (34 cases); dielectric constant κ 3% low and 37% (76 cases); Tauc gap 13% low and 23% (31 cases, and 1 with no value). Over amorphous materials of all sorts, they were 1% high and 2% for 50 bond lengths, and 1% high and 13% for 53 coordination numbers. No formation energy or thermal conductivity was compared.", "properties": {"density": {"bar": "met", "least_change_taken_as_resolved": "12%"}, "Young's modulus": {"bar": "missed, with an error in a change of 21% (23% among films), against a bar of 11% and 64% for predicting no change", "least_change_taken_as_resolved": "26%"}, "refractive index": {"bar": "missed, with an error in a change of 4.1% among films, against a bar of 3.5% and 19% for predicting no change", "least_change_taken_as_resolved": "7%"}, "dielectric constant κ": {"bar": "missed, with an error in a change of 37% (45% among films), against a bar of 15% and 90% for predicting no change", "least_change_taken_as_resolved": "57%"}, "Tauc gap": {"bar": "missed, with an error in a change of 23%, against a bar of 9% and 39% for predicting no change", "least_change_taken_as_resolved": "26%"}, "mean bond length": {"bar": "missed, with an error in a change of 2.7% among films, against a bar of 2% and 22% for predicting no change", "least_change_taken_as_resolved": "4%"}, "mean coordination number": {"bar": "missed, with an error in a change of 13% (15% among films), against a bar of 10% and 69% for predicting no change", "least_change_taken_as_resolved": "17%"}}}, "known_limit": "In the comparison with measurements, five of nine films with much La or Zr had a calculated κ of 1.6 to 1.8 times the measured one, though two of LaLuO₃ had a third too little. So a rise in κ that comes from adding either may not be real.", "atoms_in_the_cell": {"Hf": 6, "Nb": 8, "O": 68, "Zr": 18}, "density_g_per_cm3": 5.952, "youngs_modulus_gpa": 126.417, "mean_coordination": 6.281, "mean_bond_length_angstrom": 2.101, "formation_energy_ev_per_atom": -3.464, "bulk_modulus_gpa": 115.823, "shear_modulus_gpa": 47.955, "failures": [], "structure_from_the_learned_potential": {"cubic_cell_side_angstrom": 10.796, "positions_angstrom": {"Hf": [[9.763, 0.005, 1.131], [7.926, 5.751, 3.611], [9.651, 4.688, 6.427], [3.269, 8.381, 0.85], [6.538, 8.227, 1.117], [3.422, 5.052, 0.193]], "Nb": [[4.358, 1.572, 5.155], [8.058, 9.621, 9.544], [4.325, 9.632, 8.911], [5.08, 7.79, 4.063], [10.407, 8.552, 3.391], [10.41, 7.817, 7.08], [4.845, 1.756, 0.303], [4.476, 5.948, 8.111]], "O": [[1.0, 4.228, 10.042], [5.866, 0.793, 1.423], [3.587, 10.23, 7.329], [8.731, 8.943, 7.851], [1.576, 7.893, 6.516], [7.381, 7.91, 9.958], [8.45, 4.483, 10.635], [7.211, 6.431, 1.705], [7.829, 4.552, 5.397], [2.307, 4.137, 1.714], [0.305, 1.571, 3.762], [7.498, 2.736, 7.589], [6.403, 9.123, 3.049], [4.839, 4.072, 1.62], [9.962, 9.052, 5.503], [2.342, 6.605, 0.927], [0.928, 0.806, 6.296], [1.655, 1.704, 9.09], [2.994, 2.414, 6.502], [7.683, 0.744, 9.289], [4.945, 7.819, 8.219], [7.863, 9.825, 0.835], [10.662, 9.022, 1.628], [3.588, 5.917, 6.512], [0.978, 9.941, 4.169], [0.158, 6.157, 6.006], [6.447, 9.796, 8.101], [9.888, 10.061, 9.951], [8.555, 1.494, 2.024], [0.6, 9.568, 7.77], [10.334, 6.203, 0.957], [3.666, 6.11, 3.738], [10.026, 1.825, 10.155], [4.764, 7.627, 2.071], [5.073, 8.976, 10.759], [9.375, 0.836, 7.195], [10.752, 3.443, 1.685], [0.923, 3.855, 7.042], [0.968, 7.149, 3.498], [8.896, 7.517, 3.504], [9.259, 10.291, 3.237], [2.879, 5.492, 9.043], [5.574, 1.622, 6.606], [3.457, 8.27, 4.927], [2.886, 2.317, 3.87], [3.297, 0.072, 4.732], [6.167, 8.461, 5.607], [2.78, 9.095, 9.763], [1.751, 4.561, 4.314], [0.79, 0.786, 1.292], [9.88, 5.017, 3.571], [2.804, 9.672, 2.14], [10.556, 7.0, 8.767], [3.383, 3.158, 10.212], [4.969, 3.558, 4.881], [4.648, 3.953, 7.911], [3.173, 1.553, 1.304], [8.711, 6.737, 6.702], [5.224, 5.72, 10.342], [7.883, 0.594, 5.099], [5.634, 1.156, 3.909], [7.632, 4.01, 2.575], [6.097, 6.263, 4.297], [9.384, 4.261, 8.348], [6.389, 2.901, 10.483], [9.94, 2.97, 5.282], [4.638, 0.625, 9.643], [6.345, 5.769, 7.415]], "Zr": [[7.176, 0.205, 3.032], [9.479, 3.022, 3.108], [7.306, 0.698, 7.128], [0.104, 0.534, 8.482], [6.982, 7.795, 7.234], [2.157, 6.493, 5.152], [8.326, 2.766, 9.494], [9.979, 0.308, 5.157], [2.075, 9.776, 6.073], [1.397, 2.508, 0.331], [0.719, 5.434, 2.27], [3.73, 4.191, 3.348], [6.203, 3.872, 6.511], [2.543, 3.406, 8.24], [1.283, 2.761, 5.342], [2.1, 0.517, 2.922], [6.67, 4.685, 0.789], [10.22, 5.432, 9.946]]}}, "structure_relaxed_by_dft": {"cubic_cell_side_angstrom": 10.823, "positions_angstrom": {"Hf": [[9.782, 10.766, 1.191], [7.946, 5.762, 3.611], [9.693, 4.716, 6.442], [3.288, 8.404, 0.849], [6.555, 8.248, 1.11], [3.431, 5.06, 0.193]], "Nb": [[4.356, 1.574, 5.183], [8.082, 9.67, 9.576], [4.345, 9.663, 8.936], [5.085, 7.781, 4.064], [10.433, 8.554, 3.459], [10.461, 7.851, 7.134], [4.851, 1.784, 0.301], [4.504, 5.964, 8.148]], "O": [[1.026, 4.252, 10.063], [5.856, 0.826, 1.448], [3.6, 10.249, 7.34], [8.766, 8.977, 7.892], [1.6, 7.921, 6.554], [7.406, 7.948, 9.987], [8.455, 4.513, 10.632], [7.24, 6.452, 1.712], [7.865, 4.589, 5.411], [2.32, 4.147, 1.714], [0.309, 1.571, 3.773], [7.513, 2.751, 7.589], [6.411, 9.136, 3.057], [4.851, 4.066, 1.611], [10.007, 9.09, 5.542], [2.369, 6.624, 0.923], [0.927, 0.817, 6.316], [1.67, 1.72, 9.093], [3.004, 2.437, 6.502], [7.694, 0.76, 9.31], [4.945, 7.837, 8.25], [7.869, 9.863, 0.848], [10.664, 9.002, 1.672], [3.593, 5.934, 6.545], [0.972, 9.965, 4.181], [0.152, 6.202, 6.008], [6.469, 9.817, 8.128], [9.903, 10.138, 10.0], [8.59, 1.471, 2.051], [0.592, 9.595, 7.804], [10.371, 6.192, 0.959], [3.661, 6.119, 3.742], [10.071, 1.903, 10.101], [4.786, 7.642, 2.061], [5.091, 9.0, 10.779], [9.393, 0.842, 7.207], [10.783, 3.447, 1.677], [0.929, 3.89, 7.039], [0.961, 7.154, 3.518], [8.912, 7.527, 3.603], [9.268, 10.292, 3.271], [2.904, 5.491, 9.064], [5.581, 1.602, 6.625], [3.463, 8.288, 4.919], [2.89, 2.318, 3.868], [3.289, 0.082, 4.73], [6.184, 8.417, 5.622], [2.798, 9.132, 9.792], [1.758, 4.564, 4.319], [0.76, 0.79, 1.283], [9.897, 5.019, 3.566], [2.803, 9.695, 2.14], [10.632, 7.023, 8.805], [3.396, 3.164, 10.229], [4.969, 3.558, 4.898], [4.673, 3.967, 7.92], [3.157, 1.558, 1.29], [8.756, 6.749, 6.783], [5.234, 5.747, 10.361], [7.89, 0.575, 5.124], [5.652, 1.158, 3.948], [7.662, 4.015, 2.558], [6.089, 6.23, 4.264], [9.425, 4.283, 8.36], [6.402, 2.914, 10.512], [9.968, 2.982, 5.293], [4.661, 0.626, 9.68], [6.362, 5.787, 7.436]], "Zr": [[7.174, 0.196, 3.054], [9.508, 3.027, 3.099], [7.317, 0.702, 7.143], [0.104, 0.557, 8.495], [7.017, 7.809, 7.271], [2.164, 6.503, 5.184], [8.345, 2.786, 9.494], [9.992, 0.317, 5.17], [2.075, 9.81, 6.076], [1.386, 2.513, 0.307], [0.727, 5.439, 2.281], [3.737, 4.189, 3.348], [6.225, 3.899, 6.509], [2.555, 3.43, 8.248], [1.28, 2.767, 5.346], [2.1, 0.529, 2.904], [6.694, 4.7, 0.793], [10.256, 5.444, 9.961]]}}, "run_times": ["melt and quench on the learned potential PET-MAD-S 1.6 (with VASP's single points, to correct its pressure), 6 runs (100 to 104 atoms): 5,436 to 6,025 s each on 4 vCPUs (Intel Xeon).", "r²SCAN+rVV10 relaxation in VASP, 6 runs (100 to 104 atoms): 302 to 1,540 s each on 16 vCPUs (AMD EPYC, Intel Xeon).", "r²SCAN response to a field in VASP, 4 runs (100 to 104 atoms): 2,064 to 3,366 s each on 16 vCPUs (AMD EPYC).", "r²SCAN+rVV10 force constants in VASP, 4 runs (100 to 104 atoms): 432 to 932 s each on 16 vCPUs (AMD EPYC, Intel Xeon).", "r²SCAN+rVV10 elastic constants in VASP, 6 runs (100 to 104 atoms): 825 to 1,786 s each on 16 vCPUs (AMD EPYC, Intel Xeon).", "HSE06 levels in VASP, 4 runs (100 to 104 atoms): 222 to 403 s each on 16 vCPUs (AMD EPYC, Intel Xeon).", "r²SCAN optical spectrum in VASP, 4 runs (100 to 104 atoms): 733 to 972 s each on 16 vCPUs (AMD EPYC, Intel Xeon)."]}